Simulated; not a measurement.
{"step": "SiCl2F2* → SiCl2F* + F*", "face": "C54-TiSi₂(111)", "about": "Part of a network of reactions for the thermal atomic layer deposition of TiSi2 on itself. The slab was cut from the crystal at rev-vdW-DF2's lattice (a = 4.805, b = 8.267, c = 8.541 Å), and is 6.9 Å thick, with its lowest 42% of atoms held and Si outermost. In rev-vdW-DF2 it had the lowest surface energy of 26 endings of 9 low-index faces that aren't polar, each in its smallest cell, at chemical potentials midway between those of the film's equilibria with its two neighbouring solids. In rev-vdW-DF2's tests of this slab with Cl, CO and an adatom, a finer k-mesh than the energies' moved an energy of adsorption by up to 0.01 eV (1.1%), a wider cell (where the site was the same) by 0.006 eV (0.5%), and more held layers by 0.04 eV (3.5%), where the percentages are of those energies' mean size. The film is taken to be this form of the crystal, though it may grow in another, or be amorphous.", "method": "Plane-wave PAW DFT in our DFT code. rev-vdW-DF2 made the structures and vibrations, from starts that learned potentials proposed, and r²SCAN+rVV10, optB88-vdW and RPBE are single points on those structures. optB88-vdW is close kin to rev-vdW-DF2, so their agreement shows little, and RPBE has no dispersion, so it binds large fragments too weakly. A star marks what is adsorbed. Each fragment is alone in its cell on a clean face, where a film that grows is crowded and rough. Energies are electronic, with no zero-point energy unless they say so. The slab is Ti24Si48, with its lowest 30 atoms held, in a cell of 1.36 nm² by 25 Å, with a dipole correction. Its k-mesh is 2×2 shifted for structures and 3×3 for energies, which are extrapolated from a Gaussian smearing of 0.2 eV. Each energy had a search for lower electronic states. rev-vdW-DF2's also tested for a magnet, and the other methods have spin only where it found one. Wavenumbers are with the slab held still, so by the reduced mass the stretch of a bond to one of its atoms is too low, by up to about half where that atom is much the lighter. Reactants and products are each at their lowest found, and apart, from runs that aren't among those timed here. For a metal complex that any cycle doses, a whole silane, H2, O2, O3 and N2O, that is only among the forms in which it lands from the gas. Free molecules and solids were relaxed in rev-vdW-DF2 too, in cells and meshes of their own, and each method has one cutoff for them and the slab. Atoms count as bonded within 1.22 times the sum of their covalent radii plus 0.1 Å, and hollows of different stacking aren't told apart.", "search": "The learned potential PET-MAD began 18 scans and 40 guesses with the bonds half made, and refined the lowest, which it also tried at 24 other places. Another learned potential climbed from 32 copies of the lowest tops. DFT tried 4 of the lowest paths, and a lower one may exist. Moves between sites and conformers are taken to be faster than the step. One calculator jumped between all these structures, which is the likely cause of any warning on its trajectory's energy.", "known_errors": ["Against 15 barriers of small molecules on Ru, Rh, Ir and NiAl, derived from measurements (three are those of functionals that match molecular beams, one of them RPBE), the mean absolute error was 0.41 eV (46% of the mean size) in rev-vdW-DF2, 0.50 (55%) in r²SCAN+rVV10, 0.35 (39%) in optB88-vdW and 0.16 (18%) in RPBE. On average rev-vdW-DF2 put the 7 from the gas 0.56 eV (77%) too low, the 5 splittings on the surface 0.29 eV (31%) too low and the 3 recombinations 0.28 eV (22%) too high. In rev-vdW-DF2, 29 differences between them of over 0.2 eV (0.87 on average) were 58% off, and 86% had the right sign. So rev-vdW-DF2 missed our pass mark (0.2 eV and 25%, with differences under 50% off and 85% right in sign). RPBE met it. Trends between faces are barely tested. No measured case had a halogen, a precursor or a large ligand, or was on Mo or a silicide.", "A random 162 steps were searched again on PET-MAD alone, about three times as hard and from another seed. In rev-vdW-DF2 its top was over 0.1 eV lower (about 14% of a typical barrier) in 24, and that much higher in 11. Only 10 of the lower ones were converged saddles that lead to the products, and those were at most 0.5 eV lower.", "As a test of the program alone, VASP made r²SCAN+rVV10 single points on the same structures for 1099 steps of smaller fragments without spin. Its barriers differed from our DFT code's by a mean 0.004 eV (0.6% of their mean size), and by at most 0.03."], "outcome": "The top is a saddle that was converged on DFT's forces, with a negative curvature along its mode. DFT relaxations from its two sides gave the structures before and after it. Those could stop at 0.05 eV/Å, so either may be a shelf and no true minimum. It's the highest point of a path of several stages, not all of which DFT followed. The reactants are still whole on both sides of this saddle, so it only changes how they're bound. A further search went on from there towards the products, and its top lies 0.02 eV lower in rev-vdW-DF2.", "top_above_the_reactants_eV": {"rev-vdW-DF2": 0.67, "r²SCAN+rVV10": 0.74, "optB88-vdW": 0.69, "RPBE": 0.96, "range": "0.29 eV, 38% of their mean size (0.07 eV without RPBE)"}, "top_above_the_free_molecule_eV": {"rev-vdW-DF2": 0.36, "r²SCAN+rVV10": 0.41, "optB88-vdW": 0.28, "RPBE": 1.13, "range": "0.85 eV, 156% of their mean size (0.13 eV without RPBE)", "signs": "agree"}, "reaction_energy_eV": {"rev-vdW-DF2": -0.29, "r²SCAN+rVV10": -0.12, "optB88-vdW": -0.24, "RPBE": -0.02, "range": "0.27 eV, 161% of their mean size (0.17 eV without RPBE)", "signs": "too near zero to tell"}, "rates": {"about": "By transition-state theory, at kT/h over the highest in free energy of the top and the two sides, with no tunnelling, diffusion or count of equivalent paths. Where two fragments meet, a constant is per site, and is to be multiplied by both coverages. The adsorbate's atoms vibrate harmonically on a rigid slab, with imaginary modes and those under 50 cm⁻¹ raised to that, which understates the entropy of what is loosely bound.", "°C": [200, 300, 400], "forward": {"rev-vdW-DF2_zero_point_change_to_the_top_eV": -0.03, "rev-vdW-DF2_prefactor_over_the_top_at_300_°C_per_s": "5.3e+11", "log10_rate_constant_per_s": {"rev-vdW-DF2": [4.9, 6.1, 7.0], "r²SCAN+rVV10": [4.2, 5.5, 6.5], "optB88-vdW": [4.7, 5.9, 6.8], "RPBE": [1.8, 3.5, 4.8], "range": [3.1, 2.6, 2.2], "range_without_RPBE": [0.7, 0.6, 0.5]}}, "backward": {"rev-vdW-DF2_zero_point_change_to_the_top_eV": 0.01, "rev-vdW-DF2_prefactor_over_the_top_at_300_°C_per_s": "9.0e+11", "log10_rate_constant_per_s": {"rev-vdW-DF2": [1.6, 3.4, 4.6], "r²SCAN+rVV10": [2.7, 4.3, 5.4], "optB88-vdW": [1.9, 3.7, 4.9], "RPBE": [1.4, 3.2, 4.5], "range": [1.3, 1.1, 0.9], "range_without_RPBE": [1.1, 0.9, 0.8]}}, "from_the_gas": {"about": "Of an ideal gas that is trapped at every collision, and then either leaves or takes this step, on 15 sites a nm².", "collisions_per_site_and_s_at_10_Pa": [6900.0, 6300.0, 5800.0], "log10_chance_per_collision": {"rev-vdW-DF2": [-8.4, -7.6, -6.9], "r²SCAN+rVV10": [-9.0, -8.0, -7.3], "optB88-vdW": [-7.6, -6.9, -6.4], "RPBE": [-16.6, -14.4, -12.7], "range": [9.0, 7.5, 6.3], "range_without_RPBE": [1.4, 1.1, 0.9]}}}, "in_rev-vdW-DF2": {"apart": {"SiCl2F2*": "no bond to the slab", "F*": "F to 1 Si", "SiCl2F*": "Si to 1 Si and 1 Ti"}, "along_the_path": {"before": {"eV_against_the_top_on_the_structures_mesh": -0.66, "parting_Si2–F3_Å": 1.58, "bonded": "no bond to the slab"}, "top": {"eV_against_the_top_on_the_structures_mesh": 0.0, "parting_Si2–F3_Å": 1.73, "bonded": "Si to 1 Si; F to 1 Ti"}, "after": {"eV_against_the_top_on_the_structures_mesh": -0.03, "parting_Si2–F3_Å": 1.8, "bonded": "Si to 1 Si; F to 1 Ti"}}, "at_the_top": {"bonds_to_the_slab_Å": {"Si2–Si(s)": [2.47], "F3–Ti(s)": [2.25]}, "own_bonds_Å": {"F1–Si2": 1.61, "Si2–F3": 1.73, "Si2–Cl4": 2.18, "Si2–Cl5": 2.07}, "bader_charge_e": -0.51, "bader_charges_e": {"F1": -0.84, "Si2": 2.62, "F3": -0.87, "Cl4": -0.68, "Cl5": -0.74}, "work_function_eV": {"clean": 4.68, "with_it": 5.46}, "d_band_centre_of_the_bonded_atoms_when_clean_eV": 1.13, "largest_move_of_a_slab_atom_Å": 0.32, "wavenumbers_cm-1": "37i 19 46 67 84 100 153 188 265 281 324 431 513 557 828", "structure_Å": "F1 0.00 0.00 3.50; Si2 -1.05 -0.13 2.29; F3 -0.09 0.97 1.36; Cl4 -1.50 -2.20 2.78; Cl5 -2.69 1.01 2.83; Si(s) -1.74 -1.00 0.08; Ti(s) -0.14 0.95 -0.88"}}, "notes": ["SiCl2F2* is taken as it lands from the gas, with no full bond from its Si to the slab. A form with one may be much lower, and may be the one in which it lands on another face.", "In RPBE the reactant lies above the free molecule at this structure, so that method's rates here mean little."], "run_times": ["a search for a fragment's poses with the learned potential PET-MAD (77 atoms): 387 s on 16 vCPUs (AMD EPYC).", "a search for a step's saddles with the learned potential PET-MAD, 2 runs (77 atoms): 1,078 to 1,966 s each on 16 vCPUs (AMD EPYC).", "rev-vdW-DF2 search for a saddle and its ends in our DFT code, with the learned potential PET-MAD choosing the steps, 3 runs (77 atoms): 417 to 1,438 s each on 16 vCPUs (AMD EPYC).", "rev-vdW-DF2 relaxation of a slab in our DFT code (72 atoms): 25 s on 16 vCPUs (AMD EPYC).", "rev-vdW-DF2 single point on a slab in our DFT code, with a search for lower electronic states, 3 runs (72 to 77 atoms): 14 to 316 s each on 16 vCPUs (AMD EPYC).", "r²SCAN+rVV10 single point on a slab in our DFT code, with a search for lower electronic states, 2 runs (72 to 77 atoms): 85 to 169 s each on 16 vCPUs (AMD EPYC).", "optB88-vdW single point on a slab in our DFT code, with a search for lower electronic states, 2 runs (72 to 77 atoms): 27 to 53 s each on 16 vCPUs (AMD EPYC).", "RPBE single point on a slab in our DFT code, with a search for lower electronic states, 2 runs (72 to 77 atoms): 19 to 40 s each on 16 vCPUs (AMD EPYC).", "searches for saddles and their ends with a learned potential, and not DFT (77 atoms): 26 s on one shared H100.", "rev-vdW-DF2 force constants of an adsorbate by finite differences in our DFT code (77 atoms): 454 s on 16 vCPUs (AMD EPYC)."]}